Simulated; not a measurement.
{"formula": "SrSnV2O8", "space_group": "P-3m1", "property": "Bader charges", "method": {"name": "r²SCAN, with Bader's analysis of the density", "program": "our DFT code", "known_error": "In our tests on over 100 crystals, our DFT code's and VASP's mean charges of an element differed by 0.01 e in the median, and by about 0.3 e at most, in perchlorates, where our DFT code's match a calculation with all the electrons."}, "notes": ["Sites are numbered by element in the order of the structure's list, and are given only where an element's atoms differ by 0.05 e or more.", "A Bader charge is not an oxidation state: in a salt it's usually smaller, and in an alloy it also counts how the atoms share the space.", "Our own script averages the atoms' charges, and gives any maximum of the density on a bond between two like atoms of a non-metal or metalloid to those atoms.", "The values leave out spin–orbit coupling.", "The remaining notes are on the crystal's structure and ground state.", "In our tests on thirteen oxides of pentavalent V, the gap in r²SCAN was from 13% narrower than the measured one to 30% wider, and more often wider."], "caution": "The crystal's structure or ground state is in some doubt; see the notes after the results.", "values": {"mean_charges_e": {"Sr": 1.71, "Sn": 2.7, "V": 2.28, "O": -1.12}, "charges_of_unlike_sites_e": {"O1": -0.96, "O2": -1.18}, "mean_basin_volumes_Å3": {"Sr": 17.7, "Sn": 9.8, "V": 7.6, "O": 17.1}}, "structure": {"cell": {"a": 5.564, "c": 6.874}, "sites": [["Sr", "1a", 0, 0, 0], ["Sn", "1b", 0, 0, 0.5], ["V", "2d", "1/3", "2/3", 0.2363], ["O", "2d", "1/3", "2/3", 0.999], ["O", "6i", 0.1617, 0.8383, 0.3102]], "relaxed_in": "r²SCAN", "starting_structure": "a calculated one from the Alexandria database"}, "ground_state": {"method": "r²SCAN", "program": "our DFT code", "energy_above_hull_meV_per_atom": 33, "magnetic_order": "none"}, "notes_on_the_results": {"notes": ["The basins leave out 3% of the cell, where the density is under 0.001 electrons per bohr³.", "The remaining notes are on the crystal's structure and ground state.", "The crystal lies 33 meV per atom above another structure of this formula, one built by analogy with a form of SrSnP₂O₈, in space group C2/c."]}, "run_times": {"this_property": ["Our DFT code, r²SCAN single point with Bader charges (12 atoms, 288 k-points): 18 s on 4 vCPUs (AMD EPYC)."]}}